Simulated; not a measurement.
{"formula": "Hf2NbAl", "space_group": "P4/mmm", "property": "magnetic ground state among collinear orders", "method": {"name": "r²SCAN", "program": "dft", "known_error": "On metals with no moment on V to Ni or in an f shell in our tests, it told rightly whether a magnet has a net moment or is an antiferromagnet in 4 of 7, gave moments to 7 of 18 that have no magnetic order, and made weak magnets' moments several times too large. Its competing phases and elements may have used any of our builds. Put on one zero, their energies agreed within 0.13 meV per atom in nine of ten, but about one magnetic run in fifty ended in another state."}, "notes": ["The moments are spins alone, and a site's is that within a sphere whose radius is about 0.4 of its atom's shortest bond.", "The values with spin–orbit coupling rest on a further run, with no atom moved and the spins started along c. All the others leave it out.", "r²SCAN can give a metal moments that are too large, or that the real one lacks, and can choose the wrong order."], "caution": "Some of these results are doubtful; see the notes after them.", "structure": {"cell": {"a": 4.435, "c": 3.93}, "sites": [["Hf", "2e", 0, 0.5, 0.5], ["Nb", "1a", 0, 0, 0], ["Al", "1c", 0.5, 0.5, 0]], "relaxed_in": "r²SCAN", "starting_structure": "a calculated one from the Alexandria database"}, "values": {"magnetic_order": "antiferromagnetic", "kind_of_order_is_decided_in_this_method": true, "net_moment_μB_per_formula_unit": 0.0, "site_moments_μB": {"Nb": [0.44, -0.44]}, "with_spin_orbit": {"sizes_of_spin_moments_μB": {"Nb": 0.44}}, "without_it_on_the_same_k_points": {"sizes_of_spin_moments_μB": {"Nb": 0.45}}, "list_of_orders": [{"order": "the ground state's order (spins opposed in all of the Nb–Nb pairs at 3.94 Å and half at 4.43 Å)", "energy_meV_per_magnetic_atom": -17.1}, {"order": "spins opposed in all of the Nb–Nb pairs at 3.94 Å and all at 4.43 Å", "energy_meV_per_magnetic_atom": -6.6}, {"order": "spins opposed in all of the Nb–Nb pairs at 3.94 Å and none at 4.43 Å", "energy_meV_per_magnetic_atom": -5.7}, {"order": "spins opposed in none of the Nb–Nb pairs at 3.94 Å and all at 4.43 Å", "energy_meV_per_magnetic_atom": -1.7}, {"order": "parallel spins (0.3 μB on Nb)", "energy_meV_per_magnetic_atom": 0}]}, "ground_state": {"method": "r²SCAN", "program": "dft", "energy_above_hull_meV_per_atom": 46}, "notes_on_the_results": {"notes": ["By their coarse meshes of k-points, the list's energies can be several meV off.", "Another structure of this formula, one built by analogy with a form of Ti₂NbAl, in space group Cmcm, lies 21 meV per atom below the crystal.", "Spins are opposed in all of the Nb–Nb pairs at 3.93 Å and in half at 4.44 Å. The spins form alternating (101) layers, 2.9 Å apart.", "This is the lowest state found from seven collinear starts. The list's distances and energies, per Nb, are from rougher runs with fewer k-points, on the structure relaxed from parallel spins. With the two compared states relaxed and with the full k-points, this state lies 19.7 meV per Nb below parallel spins. The list leaves out the state without moments, which lies at +12.7.", "In its magnetic order, a distortion strains the crystal by up to 0.5%, which is averaged out in the structure that is given."]}}